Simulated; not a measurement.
{"formula": "NaLi2RuH5", "space_group": "Immm", "property": "spin–orbit splittings at the band edges", "method": {"name": "r²SCAN with spin–orbit coupling", "program": "dft", "known_error": "In our tests on 11 semiconductors with no atom heavier than tellurium, r²SCAN's split-off energies were typically 5% under the measured ones (in Carrier and Wei, arXiv:cond-mat/0403409), while its gaps are usually too narrow, and its spin splittings have had only one test against measurement (Sakano et al., arXiv:1205.3005)."}, "notes": ["The bands, and so the gap, were made self-consistent with spin–orbit coupling, with no atom moved.", "The crystal has an inversion, which with time reversal keeps every level twofold, so no band's spins are split.", "Coordinates of k are in the reciprocal axes of the conventional cell."], "values": {"r²SCAN_gap_without_the_coupling_eV": 0.98, "r²SCAN_gap_with_the_coupling_eV": 0.97, "valence_top_at": "zone-boundary point k = (0, 0, 1)", "conduction_bottom_at": "near k = (0.51, 0.01, 0.03)", "valence_spin_splitting_meV": 0, "valence_spin_splitting_coefficient_α_eV_Å": 0, "conduction_spin_splitting_meV": 0, "conduction_spin_splitting_coefficient_α_eV_Å": 0}, "structure": {"cell": {"a": 3.425, "b": 5.103, "c": 9.325}, "sites": [["Na", "2a", 0, 0, 0], ["Li", "4j", 0.5, 0, 0.286], ["Ru", "2c", 0.5, 0.5, 0], ["H", "2d", 0.5, 0, 0.5], ["H", "8l", 0, 0.2318, 0.3669]], "relaxed_in": "r²SCAN", "starting_structure": "a calculated one from the Alexandria database"}, "ground_state": {"method": "r²SCAN", "program": "dft", "energy_above_hull_meV_per_atom": 32, "magnetic_order": "none"}, "notes_on_the_results": {"notes": ["Without the coupling, neither edge is a threefold level that lies clear of the other bands, so no split-off energy is given.", "The remaining notes are on the crystal's structure and ground state.", "At its size, the gap in r²SCAN is typically 20 to 40% too narrow, by our tests, and can be under half the real one."]}, "run_times": {"this_property": ["r²SCAN+SOC single point with band energies (9 atoms, 192 k-points, with a search for the band edges over many further k-points): 12 s on 16 vCPUs (Intel Xeon)."]}}